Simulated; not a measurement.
{"series": "A free film of a compound in the phase polar orthorhombic (Pca2₁) with (001) faces, 7 layers of cations thick, at its crystal's own lattice, bare", "what_changes": "the compound", "about": "These values are gathered from the members' own records, and the series may have further members that aren't given here. A pair of members is compared in the methods that have both. The methods disagree on it if two put it in opposite orders, each by more than any stated margin, and it's otherwise too close to tell if one is within that margin. Signs are counted likewise. A percentage is null where the mean size is within the margin. Agreement between methods doesn't show that they're right.", "quantities": [{"quantity": "the film's energy over the compound's usual crystal, in meV per cation", "methods_and_checks": ["Single points, in VASP unless another code is named, on r²SCAN+rVV10 structures that the learned potential PET-MAD searched, at 0 K with static nuclei. One-shot HSE06 is HSE06's energy and levels on r²SCAN+rVV10's orbitals, without self-consistency. r²SCAN+rVV10's bare surface energies, as means over Wulff shapes, against 17 measured on oxides, nearly all by calorimetry on powders: 28% off on average (our mark is 25%), and 7 are too large in size; the changes between them are 79% off (mark 50%), and 37 of 49 go the right way. This missed our marks. The measurements disagree too: monoclinic ZrO2 has 3.45 J/m² by its heat of solution (Radha et al., 2009), and 1.93 by that of adsorbing water (Drazin and Castro, 2015). r²SCAN+rVV10's shifts of the outer atoms, against 18 from diffraction on TiO2, Al2O3, MgO and ZnO: 64% off on average (our mark is 40%), and 12 are too large in size; 16 of 18 have the right sign. This missed our marks. A search with twice the effort, from another seed, found a lower form, by over 0.02 J/m², in 0 of 40 bare films that keep their phase. The largest gain was 0.00 J/m², or 0% of their mean surface energy. The records give the forms so found, but a film with no such start may have missed as much."], "members": [{"member": "HfO2", "note": "It has left its phase, as it was cut, and its middle fits the monoclinic (P2₁/c) crystal.", "r²SCAN+rVV10": 481.8, "r²SCAN": 421.8, "PBEsol": 402.9, "LDA": 465.1, "one-shot HSE06": 387.2, "HSE06": 386.2}, {"member": "ZrO2", "note": "It has left its phase, as it was cut, and its middle fits the monoclinic (P2₁/c) crystal.", "r²SCAN+rVV10": 441.1, "r²SCAN": 383.8, "PBEsol": 372.5, "LDA": 438.3, "one-shot HSE06": 358.8, "HSE06": 358.9}, {"member": "Hf0.5Zr0.5O2", "note": "It has left its phase, as it was cut, and its middle fits the monoclinic (P2₁/c) crystal.", "r²SCAN+rVV10": 460.3, "r²SCAN": 401.7, "PBEsol": 387.0, "LDA": 451.0, "one-shot HSE06": 371.9, "HSE06": 371.3}], "agreement": {"margin": 3.0, "all methods": {"on_each_member's_sign": {"agree": 3, "disagree": 0}, "on_each_pair's_order": {"agree": 3, "disagree": 0}}, "r²SCAN against r²SCAN+rVV10": {"on_each_member's_sign": {"agree": 3, "disagree": 0}, "on_each_pair's_order": {"agree": 3, "disagree": 0}, "mean_difference": -58.6, "mean_absolute_difference_as_percent_of_the_mean_size": 12.7, "mean_absolute_difference_in_changes_between_members_as_percent_of_their_mean_size": 6.6}, "PBEsol against r²SCAN+rVV10": {"on_each_member's_sign": {"agree": 3, "disagree": 0}, "on_each_pair's_order": {"agree": 3, "disagree": 0}, "mean_difference": -73.6, "mean_absolute_difference_as_percent_of_the_mean_size": 16.0, "mean_absolute_difference_in_changes_between_members_as_percent_of_their_mean_size": 25.3}, "LDA against r²SCAN+rVV10": {"on_each_member's_sign": {"agree": 3, "disagree": 0}, "on_each_pair's_order": {"agree": 3, "disagree": 0}, "mean_difference": -9.6, "mean_absolute_difference_as_percent_of_the_mean_size": 2.1, "mean_absolute_difference_in_changes_between_members_as_percent_of_their_mean_size": 34.2}, "one-shot HSE06 against r²SCAN+rVV10": {"on_each_member's_sign": {"agree": 3, "disagree": 0}, "on_each_pair's_order": {"agree": 3, "disagree": 0}, "mean_difference": -88.4, "mean_absolute_difference_as_percent_of_the_mean_size": 19.2, "mean_absolute_difference_in_changes_between_members_as_percent_of_their_mean_size": 30.2}, "HSE06 against r²SCAN+rVV10": {"on_each_member's_sign": {"agree": 3, "disagree": 0}, "on_each_pair's_order": {"agree": 3, "disagree": 0}, "mean_difference": -88.9, "mean_absolute_difference_as_percent_of_the_mean_size": 19.3, "mean_absolute_difference_in_changes_between_members_as_percent_of_their_mean_size": 32.9}}}, {"quantity": "the film's gap, in eV", "methods_and_checks": ["Single points, in VASP unless another code is named, on r²SCAN+rVV10 structures that the learned potential PET-MAD searched, at 0 K with static nuclei. One-shot HSE06 is HSE06's energy and levels on r²SCAN+rVV10's orbitals, without self-consistency. The crystals' ionisation energies in HSE06, one-shot or self-consistent, against 9 from photoemission on oxides and GaN: 7% off on average (our mark is 10%), and 3 are too large in size; the changes between them are 71% off (mark 50%), and 24 of 27 go the right way. This missed our marks. A search with twice the effort, from another seed, found a lower form, by over 0.02 J/m², in 0 of 40 bare films that keep their phase. The largest gain was 0.00 J/m², or 0% of their mean surface energy. The records give the forms so found, but a film with no such start may have missed as much. One-shot gaps are wider than self-consistent ones by 10% in TiO2, 32% in CeO2, and within 5% of them in our other compounds that had both."], "members": [{"member": "HfO2", "note": "It has left its phase, as it was cut, and its middle fits the monoclinic (P2₁/c) crystal.", "r²SCAN+rVV10": 4.22, "one-shot HSE06": 5.43, "HSE06": 5.3}, {"member": "ZrO2", "note": "It has left its phase, as it was cut, and its middle fits the monoclinic (P2₁/c) crystal.", "r²SCAN+rVV10": 3.96, "one-shot HSE06": 5.17, "HSE06": 5.04}, {"member": "Hf0.5Zr0.5O2", "note": "It has left its phase, as it was cut, and its middle fits the monoclinic (P2₁/c) crystal.", "r²SCAN+rVV10": 4.06, "one-shot HSE06": 5.27, "HSE06": 5.15}], "agreement": {"margin": 0.05, "all methods": {"on_each_member's_sign": {"agree": 3, "disagree": 0}, "on_each_pair's_order": {"agree": 3, "disagree": 0}}, "one-shot HSE06 against r²SCAN+rVV10": {"on_each_member's_sign": {"agree": 3, "disagree": 0}, "on_each_pair's_order": {"agree": 3, "disagree": 0}, "mean_difference": 1.21, "mean_absolute_difference_as_percent_of_the_mean_size": 29.7, "mean_absolute_difference_in_changes_between_members_as_percent_of_their_mean_size": 0.0}, "HSE06 against r²SCAN+rVV10": {"on_each_member's_sign": {"agree": 3, "disagree": 0}, "on_each_pair's_order": {"agree": 3, "disagree": 0}, "mean_difference": 1.08, "mean_absolute_difference_as_percent_of_the_mean_size": 26.6, "mean_absolute_difference_in_changes_between_members_as_percent_of_their_mean_size": 3.8}}}, {"quantity": "the vacuum's level beside the polarisation's negative face, over that beside its positive one, in eV", "methods_and_checks": ["Single points, in VASP unless another code is named, on r²SCAN+rVV10 structures that the learned potential PET-MAD searched, at 0 K with static nuclei. One-shot HSE06 is HSE06's energy and levels on r²SCAN+rVV10's orbitals, without self-consistency. It hasn't been checked against measurements. A search with twice the effort, from another seed, found a lower form, by over 0.02 J/m², in 0 of 40 bare films that keep their phase. The largest gain was 0.00 J/m², or 0% of their mean surface energy. The records give the forms so found, but a film with no such start may have missed as much."], "members": [{"member": "HfO2", "note": "It has left its phase, as it was cut, and its middle fits the monoclinic (P2₁/c) crystal.", "r²SCAN+rVV10": -0.01, "r²SCAN": -0.01, "PBEsol": -0.01, "LDA": -0.01}, {"member": "ZrO2", "note": "It has left its phase, as it was cut, and its middle fits the monoclinic (P2₁/c) crystal.", "r²SCAN+rVV10": -0.02, "r²SCAN": -0.02, "PBEsol": -0.02, "LDA": -0.02}, {"member": "Hf0.5Zr0.5O2", "note": "It has left its phase, as it was cut, and its middle fits the monoclinic (P2₁/c) crystal.", "r²SCAN+rVV10": -0.07, "r²SCAN": -0.07, "PBEsol": -0.06, "LDA": -0.07}], "agreement": {"margin": 0.05, "all methods": {"on_each_member's_sign": {"agree": 1, "disagree": 0, "too_close_to_tell": 2}, "on_each_pair's_order": {"agree": 0, "disagree": 0, "too_close_to_tell": 3}}, "r²SCAN against r²SCAN+rVV10": {"on_each_member's_sign": {"agree": 1, "disagree": 0, "too_close_to_tell": 2}, "on_each_pair's_order": {"agree": 1, "disagree": 0, "too_close_to_tell": 2}, "mean_difference": 0.0, "mean_absolute_difference_as_percent_of_the_mean_size": null, "mean_absolute_difference_in_changes_between_members_as_percent_of_their_mean_size": null}, "PBEsol against r²SCAN+rVV10": {"on_each_member's_sign": {"agree": 1, "disagree": 0, "too_close_to_tell": 2}, "on_each_pair's_order": {"agree": 0, "disagree": 0, "too_close_to_tell": 3}, "mean_difference": 0.00333, "mean_absolute_difference_as_percent_of_the_mean_size": null, "mean_absolute_difference_in_changes_between_members_as_percent_of_their_mean_size": null}, "LDA against r²SCAN+rVV10": {"on_each_member's_sign": {"agree": 1, "disagree": 0, "too_close_to_tell": 2}, "on_each_pair's_order": {"agree": 1, "disagree": 0, "too_close_to_tell": 2}, "mean_difference": 0.0, "mean_absolute_difference_as_percent_of_the_mean_size": null, "mean_absolute_difference_in_changes_between_members_as_percent_of_their_mean_size": null}}}]}